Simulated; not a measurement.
{"material": "monolayer WSe₂ on HfTe₂", "family": "contacts to monolayer semiconductors", "design": {"channel": "WSe2", "contact": "HfTe2", "face": null}, "system": "monolayer WSe₂ on HfTe₂", "channel": "WSe₂", "contact": "HfTe₂", "contact_structure": "1T", "contact_face": "(0001)", "method": "One unstrained sheet on a slab of the contact, relaxed in r²SCAN+rVV10 by our DFT code, with 0.1 eV of Gaussian smearing, from a structure that the learned potential PET-MAD had chosen and relaxed. The free sheet's HSE06 band edges, with spin–orbit shifts from r²SCAN in VASP, are placed by the electrostatic potential at the sheet's innermost atoms. The values are the cells' weighted mean.", "check_against_measurements": {"summary": "Against published spectra of 18 monolayers on clean conductors (such as those of Bruix et al.), hole barriers were 0.20 eV off (root mean square, and 0.64 at worst), and the change from one channel to another 0.13 eV off, while three monolayer transistors' electron barriers (Xing et al. and Liu et al.) were 0.16 to 0.63 eV under the calculated ones. The change from one contact to another is much less sure: in those spectra it was 0.23 eV off, no better than predicting no change (0.20), and in devices, mostly of thicker flakes that were calculated as one sheet, it was 0.34 eV off against 0.42, a gain that rests on one laboratory's series, with only 5 of 14 large calculated changes measured at half their size or more. One more measured contact gave no result, as its relaxation didn't settle. A later comparison, with one spectrum each of MoSSe, WSSe, PtTe₂, phosphorene, arsenene and PbI₂ (such as that of Sakano et al.), was worse: their hole barriers were 0.38 eV off (0.73 for phosphorene), and a change of channel 0.41 eV, against 0.73 for predicting none. Beyond those, only the dichalcogenides of Mo and W, PtSe₂, InSe and GaSe were compared. The other properties, the metallic compounds and most of the other contacts weren't.", "properties": {"electron barrier": {"bar": "missed, with an error of 0.23 eV in a change of contact in spectra, against 0.20 for predicting no change, though it met the bar in devices and, over all the spectra, for a change of channel", "least_change_taken_as_resolved": "0.45 eV"}, "hole barrier": {"bar": "missed, with an error of 0.23 eV in a change of contact in spectra, against 0.20 for predicting no change, though it met the bar in devices and, over all the spectra, for a change of channel", "least_change_taken_as_resolved": "0.45 eV"}}, "failed": {"a barrier's change between two contacts, against spectra": "an error in a change of 0.23 eV, against a bar of 0.40 and 0.20 for predicting no change, though it beat that against devices"}}, "limits": "This is an ideal, clean and static contact to an undoped sheet, unlike a metal that is evaporated straight onto one. The free sheet's edges are moved rigidly, which leaves out the contact's screening of the gap and the mixing of their states. Barriers read from transistors can be far lower. Only pure Fe, Co and Ni have spin, and no charge density wave is looked for, though a contact's free top layer can relax into one. The sheet can shift one thin slab's work function by up to about 0.3 eV.", "definitions": "The electron barrier is the sheet's conduction edge less the Fermi level, and the hole barrier the Fermi level less its valence edge. The spacing is between the two facing planes of atoms. The work of separation parts the two without letting either relax.", "free_sheet": {"structure": "2H", "lattice_A": [3.299, 3.299], "ionisation_energy_eV": 5.229, "electron_affinity_eV": 3.48}, "values": {"electron_barrier_eV": 1.336, "hole_barrier_eV": 0.413, "work_function_of_slab_underside_eV": 4.879, "vacuum_level_change_on_adding_sheet_eV": -0.055, "rigid_work_of_separation_J_per_m2": 0.265, "spacing_between_outer_planes_A": 3.612}, "cells": [{"contact_thickness": "2 layers", "contact_strains": [-0.0028, -0.0028], "area_A2": 122.51, "weight": 1, "values": {"electron_barrier_eV": 1.336, "hole_barrier_eV": 0.413, "work_function_of_slab_underside_eV": 4.879, "vacuum_level_change_on_adding_sheet_eV": -0.055, "rigid_work_of_separation_J_per_m2": 0.265, "spacing_between_outer_planes_A": 3.612}, "largest_force_eV_per_A": 0.006, "structure_from_learned_potential": {"cell_A": [[-3.299, 11.427, 0.0], [-8.247, -8.57, 0.0], [0.0, 0.0, 31.448]], "symbols": ["W", "Se", "Se", "W", "Se", "Se", "W", "Se", "Se", "W", "Se", "Se", "W", "Se", "Se", "W", "Se", "Se", "W", "Se", "Se", "W", "Se", "Se", "W", "Se", "Se", "W", "Se", "Se", "W", "Se", "Se", "W", "Se", "Se", "W", "Se", "Se", "Te", "Te", "Te", "Te", "Te", "Te", "Te", "Te", "Te", "Hf", "Hf", "Hf", "Hf", "Hf", "Hf", "Hf", "Hf", "Hf", "Te", "Te", "Te", "Te", "Te", "Te", "Te", "Te", "Te", "Te", "Te", "Te", "Te", "Te", "Te", "Te", "Te", "Te", "Hf", "Hf", "Hf", "Hf", "Hf", "Hf", "Hf", "Hf", "Hf", "Te", "Te", "Te", "Te", "Te", "Te", "Te", "Te", "Te"], "positions_A": [[-12.081, -1.197, 22.764], [-12.08, 0.708, 24.427], [-12.077, 0.706, 21.094], [-13.728, 1.661, 22.763], [-13.73, 3.561, 24.432], [-13.72, 3.566, 21.101], [-15.379, 4.515, 22.764], [-15.382, 6.417, 24.433], [-15.37, 6.417, 21.099], [-10.43, 1.659, 22.764], [-10.426, 3.559, 24.436], [-10.419, 3.57, 21.106], [-12.076, 4.513, 22.776], [-12.083, 6.416, 24.448], [-12.067, 6.42, 21.125], [-13.73, 7.369, 22.778], [-13.735, 9.278, 24.438], [-13.725, 9.266, 21.109], [-8.777, 4.518, 22.775], [-8.773, 6.42, 24.447], [-8.782, 6.43, 21.123], [-10.43, 7.374, 22.793], [-10.432, 9.284, 24.448], [-10.434, 9.271, 21.125], [-12.085, 10.229, 22.778], [-12.081, 12.139, 24.432], [-12.079, 12.127, 21.103], [-5.481, 4.517, 22.764], [-5.478, 6.421, 24.431], [-5.484, 6.425, 21.101], [-7.13, 7.379, 22.775], [-7.128, 9.283, 24.436], [-7.139, 9.283, 21.106], [-8.784, 10.234, 22.776], [-8.782, 12.14, 24.433], [-8.784, 12.132, 21.1], [-10.432, 13.089, 22.764], [-10.425, 14.991, 24.432], [-10.428, 14.997, 21.098], [-2.191, 7.641, 17.451], [-4.945, 4.776, 17.462], [-1.105, 3.831, 17.445], [-7.691, 1.912, 17.463], [-3.84, 0.964, 17.463], [-0.006, 0.008, 17.453], [-6.578, -1.893, 17.445], [-6.034, 8.576, 17.454], [-8.797, 5.71, 17.449], [-2.751, 5.411, 15.702], [-5.492, 2.544, 15.713], [-1.648, 1.596, 15.703], [-8.234, -0.314, 15.703], [-4.381, -1.266, 15.703], [-3.843, 9.21, 15.696], [-7.142, -4.125, 15.704], [-6.596, 6.347, 15.706], [-9.345, 3.484, 15.705], [-8.791, -2.531, 13.951], [-3.299, 3.186, 13.953], [-7.692, -6.344, 13.952], [-6.036, 0.328, 13.953], [-2.192, -0.623, 13.945], [-9.888, 1.273, 13.946], [-4.942, -3.486, 13.952], [-4.399, 6.991, 13.946], [-7.143, 4.128, 13.954], [-2.199, 7.618, 10.508], [-4.948, 4.761, 10.508], [-1.1, 3.809, 10.508], [-7.697, 1.904, 10.508], [-3.849, 0.952, 10.508], [0.0, 0.0, 10.508], [-6.598, -1.904, 10.508], [-6.048, 8.57, 10.508], [-8.797, 5.714, 10.508], [-2.749, 5.396, 8.757], [-5.498, 2.539, 8.757], [-1.649, 1.587, 8.757], [-8.247, -0.317, 8.757], [-4.398, -1.27, 8.757], [-3.849, 9.205, 8.757], [-7.147, -4.126, 8.757], [-6.598, 6.348, 8.757], [-9.346, 3.492, 8.757], [-8.797, -2.539, 7.0], [-3.299, 3.174, 7.0], [-7.697, -6.348, 7.0], [-6.048, 0.317, 7.0], [-2.199, -0.635, 7.0], [-9.896, 1.27, 7.0], [-4.948, -3.492, 7.0], [-4.398, 6.983, 7.0], [-7.147, 4.126, 7.0]]}, "structure_after_dft": {"cell_A": [[-3.299, 11.427, 0.0], [-8.247, -8.57, 0.0], [0.0, 0.0, 31.448]], "symbols": ["W", "Se", "Se", "W", "Se", "Se", "W", "Se", "Se", "W", "Se", "Se", "W", "Se", "Se", "W", "Se", "Se", "W", "Se", "Se", "W", "Se", "Se", "W", "Se", "Se", "W", "Se", "Se", "W", "Se", "Se", "W", "Se", "Se", "W", "Se", "Se", "Te", "Te", "Te", "Te", "Te", "Te", "Te", "Te", "Te", "Hf", "Hf", "Hf", "Hf", "Hf", "Hf", "Hf", "Hf", "Hf", "Te", "Te", "Te", "Te", "Te", "Te", "Te", "Te", "Te", "Te", "Te", "Te", "Te", "Te", "Te", "Te", "Te", "Te", "Hf", "Hf", "Hf", "Hf", "Hf", "Hf", "Hf", "Hf", "Hf", "Te", "Te", "Te", "Te", "Te", "Te", "Te", "Te", "Te"], "positions_A": [[-12.077, -1.197, 22.694], [-12.078, 0.709, 24.357], [-12.078, 0.708, 21.023], [-13.727, 1.661, 22.693], [-13.732, 3.562, 24.361], [-13.719, 3.566, 21.028], [-15.377, 4.514, 22.69], [-15.382, 6.415, 24.359], [-15.367, 6.419, 21.026], [-10.428, 1.662, 22.693], [-10.423, 3.561, 24.367], [-10.42, 3.574, 21.037], [-12.074, 4.514, 22.708], [-12.082, 6.415, 24.383], [-12.064, 6.421, 21.059], [-13.726, 7.368, 22.708], [-13.734, 9.278, 24.37], [-13.723, 9.267, 21.04], [-8.774, 4.522, 22.705], [-8.768, 6.421, 24.381], [-8.783, 6.436, 21.056], [-10.427, 7.375, 22.729], [-10.431, 9.288, 24.383], [-10.438, 9.271, 21.06], [-12.083, 10.231, 22.71], [-12.079, 12.143, 24.362], [-12.083, 12.128, 21.029], [-5.476, 4.518, 22.689], [-5.474, 6.42, 24.36], [-5.483, 6.429, 21.027], [-7.127, 7.38, 22.707], [-7.127, 9.286, 24.368], [-7.141, 9.283, 21.038], [-8.784, 10.234, 22.708], [-8.782, 12.144, 24.359], [-8.786, 12.13, 21.026], [-10.431, 13.091, 22.69], [-10.42, 14.992, 24.358], [-10.43, 15.001, 21.023], [-2.198, 7.632, 17.423], [-4.95, 4.767, 17.434], [-1.107, 3.819, 17.416], [-7.693, 1.904, 17.434], [-3.842, 0.957, 17.433], [-0.005, -0.004, 17.425], [-6.583, -1.898, 17.415], [-6.037, 8.569, 17.424], [-8.797, 5.703, 17.418], [-2.752, 5.405, 15.674], [-5.495, 2.543, 15.681], [-1.648, 1.591, 15.673], [-8.242, -0.313, 15.674], [-4.388, -1.265, 15.672], [-3.846, 9.209, 15.664], [-7.145, -4.124, 15.676], [-6.596, 6.35, 15.674], [-9.346, 3.488, 15.673], [-8.795, -2.536, 13.926], [-3.3, 3.179, 13.927], [-7.695, -6.347, 13.925], [-6.042, 0.323, 13.927], [-2.196, -0.628, 13.918], [-9.891, 1.27, 13.919], [-4.945, -3.489, 13.925], [-4.4, 6.985, 13.919], [-7.144, 4.125, 13.927], [-2.199, 7.618, 10.638], [-4.948, 4.761, 10.638], [-1.1, 3.809, 10.638], [-7.697, 1.904, 10.638], [-3.849, 0.952, 10.638], [0.0, 0.0, 10.638], [-6.598, -1.904, 10.638], [-6.048, 8.57, 10.638], [-8.797, 5.714, 10.638], [-2.749, 5.396, 8.891], [-5.498, 2.539, 8.891], [-1.649, 1.587, 8.891], [-8.247, -0.317, 8.891], [-4.398, -1.27, 8.891], [-3.849, 9.205, 8.891], [-7.147, -4.126, 8.891], [-6.598, 6.348, 8.891], [-9.346, 3.492, 8.891], [-8.797, -2.539, 7.137], [-3.299, 3.174, 7.137], [-7.697, -6.348, 7.137], [-6.048, 0.317, 7.137], [-2.199, -0.635, 7.137], [-9.896, 1.27, 7.137], [-4.948, -3.492, 7.137], [-4.398, 6.983, 7.137], [-7.147, 4.126, 7.137]]}}], "run_times": ["starting structure from the learned potential PET-MAD (93 atoms): 38 s on 16 vCPUs (AMD EPYC).", "r²SCAN+rVV10 relaxation in our DFT code (93 atoms): 2,203 s on 16 vCPUs (AMD EPYC).", "r²SCAN+rVV10 single point in our DFT code (93 atoms): 262 s on 60 vCPUs (AMD EPYC).", "r²SCAN+rVV10 single points on the whole and its two parts in our DFT code (93 atoms): 263 s on 16 vCPUs (AMD EPYC)."]}